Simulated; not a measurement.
{"formula": "Li2PaPuO6", "space_group": "R-3", "property": "band gap", "method": {"name": "HSE06, without phonons or spin–orbit coupling", "program": "dft", "known_error": "We have no test on such magnets, and in our tests on four magnetic dioxides of actinides HSE06 missed the measured gap by 0.3 eV on average."}, "notes": ["The least direct gap is taken within one spin.", "Spin–orbit coupling, which is left out, splits a partly filled f shell, and may change this gap markedly.", "Coordinates of k are in the reciprocal axes of the conventional cell.", "The remaining notes are on the crystal's structure and ground state.", "Few compounds of Pa have been made, so a missing competing phase is likelier than usual.", "A partly filled 5f shell has several states in r²SCAN, and a calculation can end in one that is up to 0.1 eV per atom above the lowest, with another gap and another ranking of the magnetic orders.", "r²SCAN puts the filled 5f levels of plutonium too high and the empty ones too low, so the real gap may be much wider than r²SCAN's, as it was by 1.5 to 2 eV in our tests of three dioxides.", "r²SCAN can choose the wrong magnetic order, or give one to a crystal that really has none."], "caution": "The crystal's structure or ground state is in some doubt; see the notes after the results.", "structure": {"cell": {"a": 5.393, "c": 15.272}, "sites": [["Li", "6c", 0, 0, 0.2191], ["Pa", "3a", 0, 0, 0], ["Pu", "3b", 0, 0, 0.5], ["O", "18f", 0.0055, 0.3566, 0.7545]], "relaxed_in": "r²SCAN", "starting_structure": "a calculated one from the Alexandria database"}, "values": {"band_gap_eV": 2.89, "gap_type": "indirect", "valence_top_at": "Γ", "conduction_bottom_at": "zone-boundary point k = (0.5, 0, 0.5)", "least_direct_gap_eV": 2.93, "least_direct_gap_at": "zone-boundary point k = (0.5, 0, 0.5)", "band_gap_with_spin_orbit_eV": null}, "ground_state": {"method": "r²SCAN", "program": "dft", "energy_above_hull_meV_per_atom": 63, "band_gap_eV": 1.29, "band_gap_with_spin_orbit_eV": 1.21, "magnetic_order": "ferromagnetic"}, "notes_on_the_results": {"notes": ["Both edges belong to the majority spin.", "HSE06 with spin–orbit coupling isn't set up here for magnets. The change that the coupling makes in r²SCAN would leave a gap of 2.81 eV, but what it does to this partly filled shell there needn't hold in HSE06.", "The remaining notes are on the crystal's structure and ground state.", "The ground state's moments on plutonium are the spins alone, without the orbital moments that spin–orbit coupling brings. The real moments on plutonium, and their order, may be quite different, or they may vanish."]}, "run_times": {"this_property": ["HSE06 single point with band energies (10 atoms, 60 k-points, bands at 7 k-points, spin-polarised): 21 min on 16 vCPUs (Intel Xeon).", "PBEsol+U single point, 3 runs (10 atoms, 3×3×3 k-mesh, spin-polarised): 14 to 98 s each on 4 vCPUs (Intel Xeon), summing to 2.5 min.", "PBEsol+U search for the lowest filling of the orbitals (10 atoms, 3×3×3 k-mesh, spin-polarised, light settings): 3.0 min on 4 vCPUs (Intel Xeon).", "HSE06 single point with band energies, with its SCF unconverged, 2 runs (10 atoms, 60 k-points, bands at 7 k-points, spin-polarised): 38 s to 2.6 min each on 16 vCPUs.", "Together these used 6.8 vCPU-hours."]}}